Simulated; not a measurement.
{"material": "amorphous Sn₅₃Zn₃₁W₁₆ oxide", "family": "amorphous oxide semiconductors", "design": {"base": "Sn", "second": "W", "second_percent": 16, "third": "Zn", "third_percent": 31, "fourth": null, "fourth_percent": 0}, "nominal_atomic_percent": {"O": 64.91, "Sn": 18.6, "W": 5.61, "Zn": 10.88}, "method": "One cell of this glass, which learned potentials quenched from the melt and DFT then relaxed. One cell's values scatter about the glass's. Springs kept the hot anions from pairing. So fast a quench leaves more disorder than a real glass has, and the composition may really crystallise or unmix. VASP then calculated the cells in r²SCAN+rVV10 at one k-point, without spin. A cell counts as relaxed if no force is over 0.15 eV/Å. A learned potential proposes how the ions follow a strain or a field, and directions in which it slides are pinned. That can leave one cell's modulus a fifth too high. The moduli are Voigt's averages, an upper bound. Neighbours are counted within 1.32 times the cation's usual distance to its three nearest anions, and their means are over the cations. The mean bond length averages each kind of bond's median. The formation energy is from the elements' crystals and molecules, whose runs had their own cutoff and k-meshes, with no correction. The electrons' responses are plain r²SCAN's. ε∞ is from our DFT code, by perturbation theory on a 3×3×3 mesh, with the cells as VASP had relaxed them. The ions' part of κ is VASP's, with Born charges from a finite field at one k-point. The spectrum is VASP's, of independent electrons on a 3×3×3 mesh, with the empty bands raised by HSE06's shift. Tauc's line is fitted where α is 30,000 to 200,000 per cm, and no gap is given where it ends well below the cells' lowest transitions. The index is at 633 nm, from our DFT code's ε∞, with that spectrum's dispersion.", "check_against_measurements": {"summary": "Against measurements on dense films and bulk glasses of oxides and oxynitrides, this method's mean error, and its root-mean-square error in a change, were: density 1% low and 5% (45 cases); Young's modulus 18% low and 21% (29 cases); index 1% high and 3% (34 cases); dielectric constant κ 3% low and 37% (76 cases); Tauc gap 13% low and 23% (31 cases, and 1 with no value). Over amorphous materials of all sorts, they were 1% high and 2% for 50 bond lengths, and 1% high and 13% for 53 coordination numbers. No formation energy or thermal conductivity was compared. Those cases had ε∞ from VASP's finite field at one k-point, so the index and κ with our DFT code's ε∞ haven't been compared with measurements.", "properties": {"density": {"bar": "met", "least_change_taken_as_resolved": "12%"}, "Young's modulus": {"bar": "missed, with an error in a change of 21% (23% among films), against a bar of 11% and 64% for predicting no change", "least_change_taken_as_resolved": "26%"}, "refractive index": {"bar": "missed, with an error in a change of 4.1% among films, against a bar of 3.5% and 19% for predicting no change", "least_change_taken_as_resolved": "7%"}, "dielectric constant κ": {"bar": "missed, with an error in a change of 37% (45% among films), against a bar of 15% and 90% for predicting no change", "least_change_taken_as_resolved": "57%"}, "mean bond length": {"bar": "missed, with an error in a change of 2.7% among films, against a bar of 2% and 22% for predicting no change", "least_change_taken_as_resolved": "4%"}, "mean coordination number": {"bar": "missed, with an error in a change of 13% (15% among films), against a bar of 10% and 69% for predicting no change", "least_change_taken_as_resolved": "17%"}}}, "atoms_in_the_cell": {"O": 65, "Sn": 18, "W": 6, "Zn": 11}, "density_g_per_cm3": 6.352, "mean_coordination": 5.2, "mean_bond_length_angstrom": 1.998, "formation_energy_ev_per_atom": -1.817, "static_dielectric_constant": 15.648, "refractive_index": 2.071, "electronic_dielectric_constant": 4.099, "hse06_gap_between_levels_at_gamma_ev": 3.112, "failures": ["It gave no elastic constants. They came out unstable, which this method's noise can cause."], "structure_from_the_learned_potential": {"cubic_cell_side_angstrom": 10.963, "positions_angstrom": {"O": [[9.385, 4.834, 5.832], [10.607, 7.608, 0.826], [4.388, 2.373, 3.117], [0.397, 4.654, 1.368], [6.795, 9.418, 7.303], [1.574, 2.836, 5.826], [6.324, 7.432, 9.611], [4.972, 6.192, 7.599], [1.203, 10.954, 6.4], [3.827, 9.721, 6.96], [9.083, 4.87, 0.162], [4.246, 1.753, 5.932], [0.047, 10.054, 0.879], [7.314, 6.345, 4.508], [0.162, 8.436, 8.776], [4.254, 4.395, 5.749], [5.071, 9.738, 10.391], [2.628, 7.195, 8.174], [6.474, 4.857, 9.946], [7.89, 6.697, 7.634], [8.861, 2.622, 9.374], [4.058, 1.649, 10.605], [1.898, 6.943, 2.473], [7.234, 1.715, 6.774], [7.284, 10.314, 0.918], [8.955, 4.591, 3.038], [0.988, 5.869, 10.097], [10.193, 2.431, 6.599], [1.284, 5.55, 5.98], [2.908, 9.738, 1.652], [5.546, 8.042, 5.302], [9.68, 1.33, 0.541], [5.78, 8.51, 2.458], [2.276, 4.328, 3.342], [8.713, 9.427, 9.925], [6.449, 2.51, 0.666], [6.929, 0.463, 9.427], [7.515, 1.353, 2.942], [8.367, 8.846, 5.153], [3.677, 9.911, 4.103], [10.905, 8.503, 6.016], [8.157, 7.231, 1.546], [0.613, 9.504, 3.528], [6.966, 4.34, 7.296], [1.178, 2.783, 10.259], [3.363, 4.249, 10.902], [2.985, 7.29, 5.437], [10.585, 2.1, 3.488], [6.835, 3.483, 4.66], [1.88, 1.468, 1.54], [6.375, 10.663, 4.783], [4.73, 3.234, 8.514], [5.1, 0.16, 1.946], [0.072, 0.312, 9.301], [2.584, 1.559, 8.489], [2.199, 1.269, 4.13], [10.172, 7.16, 3.633], [2.278, 8.315, 10.789], [10.254, 4.629, 8.4], [9.138, 10.827, 7.647], [8.926, 9.816, 2.776], [2.297, 4.275, 8.144], [9.687, 10.883, 4.996], [6.123, 4.801, 2.145], [4.268, 6.645, 0.942]], "Sn": [[4.422, 8.576, 0.95], [6.829, 10.294, 2.917], [0.659, 0.898, 0.111], [0.266, 1.276, 5.215], [3.274, 0.502, 2.696], [3.118, 5.681, 6.874], [9.773, 5.998, 1.751], [5.646, 2.94, 6.662], [7.845, 10.819, 6.123], [6.78, 9.344, 9.243], [1.183, 8.658, 1.775], [10.743, 4.19, 10.27], [0.465, 4.0, 6.975], [3.179, 3.027, 4.642], [6.263, 2.863, 2.671], [9.032, 0.619, 9.523], [5.783, 0.68, 0.108], [9.034, 9.031, 0.906]], "W": [[6.511, 5.944, 8.468], [10.122, 8.819, 4.507], [3.243, 2.878, 9.484], [8.142, 4.794, 4.613], [1.437, 7.459, 9.455], [3.996, 8.819, 5.453]], "Zn": [[5.123, 4.968, 0.441], [7.219, 7.775, 6.184], [7.75, 3.529, 10.659], [2.958, 0.576, 6.859], [9.376, 0.99, 2.496], [1.589, 6.127, 4.166], [8.591, 3.049, 7.489], [2.453, 5.386, 1.361], [0.939, 3.088, 2.519], [0.014, 10.07, 7.608], [6.519, 6.706, 2.52]]}}, "structure_relaxed_by_dft": {"cubic_cell_side_angstrom": 10.933, "positions_angstrom": {"O": [[9.413, 4.829, 5.803], [10.588, 7.584, 0.826], [4.359, 2.392, 3.096], [0.395, 4.647, 1.359], [6.764, 9.384, 7.282], [1.564, 2.846, 5.815], [6.303, 7.407, 9.616], [4.966, 6.174, 7.59], [1.21, 10.91, 6.376], [3.857, 9.705, 6.953], [9.044, 4.872, 0.154], [4.244, 1.757, 5.89], [0.047, 10.029, 0.861], [7.32, 6.319, 4.498], [0.156, 8.439, 8.786], [4.245, 4.406, 5.72], [5.036, 9.709, 10.36], [2.615, 7.186, 8.148], [6.473, 4.82, 9.916], [7.907, 6.69, 7.651], [8.859, 2.616, 9.367], [4.04, 1.647, 10.556], [1.925, 6.953, 2.47], [7.198, 1.699, 6.781], [7.269, 10.292, 0.912], [8.931, 4.559, 3.023], [0.948, 5.85, 10.044], [10.157, 2.419, 6.583], [1.273, 5.57, 5.965], [2.9, 9.738, 1.631], [5.552, 7.979, 5.277], [9.671, 1.336, 0.548], [5.74, 8.501, 2.438], [2.257, 4.339, 3.331], [8.683, 9.383, 9.892], [6.434, 2.481, 0.679], [6.901, 0.467, 9.398], [7.512, 1.329, 2.971], [8.329, 8.827, 5.125], [3.659, 9.891, 4.079], [10.86, 8.482, 6.005], [8.116, 7.206, 1.537], [0.607, 9.508, 3.522], [6.969, 4.351, 7.25], [1.175, 2.78, 10.21], [3.344, 4.243, 10.863], [2.974, 7.299, 5.424], [10.543, 2.109, 3.492], [6.8, 3.463, 4.668], [1.873, 1.483, 1.537], [6.317, 10.625, 4.782], [4.714, 3.233, 8.462], [5.099, 0.203, 1.958], [0.077, 0.311, 9.267], [2.563, 1.542, 8.454], [2.18, 1.274, 4.12], [10.157, 7.126, 3.617], [2.328, 8.251, 10.782], [10.206, 4.626, 8.371], [9.109, 10.786, 7.628], [8.906, 9.765, 2.771], [2.291, 4.267, 8.112], [9.648, 10.856, 4.974], [6.132, 4.754, 2.145], [4.326, 6.583, 1.019]], "Sn": [[4.378, 8.523, 0.926], [6.798, 10.254, 2.916], [0.677, 0.893, 0.099], [0.266, 1.269, 5.204], [3.265, 0.516, 2.691], [3.114, 5.68, 6.85], [9.737, 5.978, 1.745], [5.639, 2.95, 6.62], [7.808, 10.787, 6.108], [6.748, 9.315, 9.217], [1.182, 8.651, 1.777], [10.692, 4.163, 10.233], [0.43, 4.021, 6.925], [3.162, 3.037, 4.625], [6.253, 2.825, 2.684], [9.005, 0.61, 9.501], [5.744, 0.673, 0.1], [9.001, 8.992, 0.897]], "W": [[6.512, 5.927, 8.46], [10.083, 8.796, 4.483], [3.213, 2.883, 9.43], [8.135, 4.763, 4.612], [1.429, 7.44, 9.44], [4.021, 8.807, 5.435]], "Zn": [[5.12, 4.899, 0.435], [7.223, 7.727, 6.173], [7.739, 3.495, 10.668], [2.964, 0.581, 6.819], [9.368, 0.964, 2.497], [1.573, 6.151, 4.154], [8.559, 3.045, 7.487], [2.475, 5.347, 1.402], [0.912, 3.093, 2.511], [0.013, 10.029, 7.58], [6.437, 6.676, 2.478]]}}, "run_times": ["r²SCAN response to a field in our DFT code, 4 runs (99 to 103 atoms): 28 to 36 s each on one H100."]}